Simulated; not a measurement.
{"formula": "Zn2FeWO6", "space_group": "P2_1/c", "property": "electric field gradients and quadrupole couplings", "method": {"name": "r²SCAN+U (U = 2.5 eV on Fe and 3 eV on W)", "program": "dft", "known_error": "In our tests on 74 crystals, none a known magnet or with a U, 83 quadrupole couplings lay typically 10% from the measured ones, but small ones can be far off, and in four salts with nearly degenerate d orbitals Fe's Mössbauer splittings were mostly 1.6 to 3 times too large."}, "notes": ["The gradients are for atoms at rest. Vzz is the tensor's principal value of largest size. A coupling is the size of eQVzz/h, for the isotope's tabulated quadrupole moment Q (Stone, IAEA, INDC(NDS)-0833, 2021). A site's number counts its element's sites in the structure's order.", "Spin–orbit coupling is left out, which can move the gradients at and beside W. In our tests it moved some heavy elements' by next to nothing, and Bi's in Bi₂Se₃ by over half.", "We haven't compared a gradient at W with measurement, so the known error doesn't cover it.", "The gradients are those of the magnetic state, whose order, uneven filling of the orbitals or slight distortion can give a site a gradient or an asymmetry that the structure's symmetry forbids. Where it makes a site's atoms differ, the largest is given. An NQR line leaves out the hyperfine field of that order, which would split it.", "The remaining notes are on the crystal's structure and ground state.", "In our tests on oxides, the gap in r²SCAN with a U missed measured ones by 0.5 eV on average, and was about as often too wide as too narrow.", "r²SCAN+U can choose the wrong magnetic order, or give one to a crystal that really has none."], "caution": "Some of these results are doubtful; see the notes after them.", "structure": {"cell": {"a": 5.209, "b": 5.183, "c": 9.288, "beta": 122.33}, "sites": [["Zn", "4e", 0.2231, 0.0236, 0.7385], ["Fe", "2a", 0, 0, 0], ["W", "2d", 0.5, 0, 0.5], ["O", "4e", 0.1573, 0.1028, 0.2737], ["O", "4e", 0.2295, 0.6685, 0.0505], ["O", "4e", 0.4419, 0.1913, 0.0884]], "relaxed_in": "r²SCAN+U (U = 2.5 eV on Fe and 3 eV on W)", "starting_structure": "a calculated one from the Alexandria database"}, "values": {"sites": {"Zn": {"Vzz_1e21_V_per_m2": -4.77, "asymmetry": 0.38, "Vzz_axis": "at 41° to its shortest bond (to O)", "isotope": "67Zn", "quadrupole_coupling_size_MHz": 14.1, "highest_NQR_line_MHz": 4.1}, "Fe": {"Vzz_1e21_V_per_m2": 11.4, "asymmetry": 0.43}, "W": {"Vzz_1e21_V_per_m2": 21.8, "asymmetry": 0.83}, "O1": {"Vzz_1e21_V_per_m2": -3.48, "asymmetry": 0.39, "isotope": "17O", "quadrupole_coupling_size_MHz": 2.15, "highest_NQR_line_MHz": 0.628}, "O2": {"Vzz_1e21_V_per_m2": -2.85, "asymmetry": 0.27, "isotope": "17O", "quadrupole_coupling_size_MHz": 1.76, "highest_NQR_line_MHz": 0.522}, "O3": {"Vzz_1e21_V_per_m2": 2.83, "asymmetry": 0.96, "isotope": "17O", "quadrupole_coupling_size_MHz": 1.75, "highest_NQR_line_MHz": 0.466}}}, "ground_state": {"method": "r²SCAN+U", "program": "dft", "energy_above_hull_meV_per_atom": 85, "magnetic_order": "antiferromagnetic"}, "notes_on_the_results": {"notes": ["Where the asymmetry is near 1, Vzz's sign and axis say little.", "The remaining notes are on the crystal's structure and ground state.", "Another structure of this formula, one from the Materials Project in space group P1, lies 21 meV per atom below the crystal.", "The electrons with a U may settle in several states, and this is the lowest that a search found in this cell."]}, "run_times": {"this_property": ["r²SCAN+U single point with electric field gradients (40 atoms, 96 k-points, spin-polarised): 1.8 min on 16 vCPUs (Intel Xeon)."]}}